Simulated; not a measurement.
{"formula": "SrCa2IrO6", "space_group": "P2_1/c", "property": "relaxed structure and formation energy", "method": {"name": "r²SCAN", "program": "dft", "known_error": "On oxides and halides in our tests, it missed measured formation enthalpies by 0.07 eV per atom and volumes by 1% on average. Its competing phases and elements may have used one too. Put on one zero, their energies agreed within 0.13 meV per atom in nine of ten, but about one magnetic run in fifty ended in another state."}, "notes": ["A learned potential took the relaxation's first steps, and DFT finished it. No distortion of lower symmetry was looked for, except any that an order of spins or orbitals brings, so the crystal may be unstable against one.", "The values with spin–orbit coupling rest on a further run, with no atom moved and the spins started along c. All the others leave it out.", "The hull is built from a list of measured and predicted phases of these elements, in the same method. Most of those were relaxed by a learned potential and then loosely by DFT, which in a few left the potential's cell as it was.", "In our tests the cohesive energies of 22 transition metals missed by 0.4 eV per atom on average, and a compound carries its elements' errors in proportion.", "A label such as O1 counts that element's sites, in the structure's order.", "The formation energy is relative to fcc Sr (ferromagnetic in r²SCAN, unlike the real metal; the moments lower that metal by about 8 meV per Sr atom), fcc Ca, fcc Ir and O₂ molecules.", "Our list of phases has no other structure of this formula, so none was compared.", "Its gap is called direct or indirect in the zone of the magnetic cell, which is twice as large as the crystal's primitive cell and folds its bands.", "With spin–orbit coupling a gap in r²SCAN is usually too narrow, so it needn't be nearer the real one than the gap without.", "The magnetic orders were compared without spin–orbit coupling, which is strong on Ir, and can change which is lowest.", "r²SCAN can choose the wrong magnetic order, or give one to a crystal that really has none."], "caution": "Some of these results are doubtful; see the notes after them.", "structure": {"cell": {"a": 5.574, "b": 6.012, "c": 9.799, "beta": 123.74}, "sites": [["Sr", "2a", 0, 0, 0], ["Ca", "4e", 0.2175, 0.0495, 0.7293], ["Ir", "2d", 0.5, 0, 0.5], ["O", "4e", 0.1735, 0.1617, 0.4637], ["O", "4e", 0.2518, 0.7393, 0.4052], ["O", "4e", 0.4095, 0.0891, 0.2856]], "relaxed_in": "r²SCAN", "before_relaxation": {"source": "a calculated one from the Alexandria database", "space_group": "P2_1/c", "cell": {"a": 5.634, "b": 6.069, "c": 9.937, "beta": 123.76}, "sites": [["Sr", "2a", 0, 0, 0], ["Ca", "4e", 0.2178, 0.0467, 0.7272], ["Ir", "2d", 0.5, 0, 0.5], ["O", "4e", 0.1727, 0.1614, 0.4651], ["O", "4e", 0.2503, 0.7387, 0.4043], ["O", "4e", 0.408, 0.0912, 0.2854]]}}, "values": {"formation_energy_eV_per_atom": -2.294, "energy_above_hull_meV_per_atom": 72, "cohesive_energy_eV_per_atom": 5.31, "band_gap_eV": 1.01, "gap_is_direct": true, "least_direct_gap_eV": 1.01, "density_g_per_cm3": 5.55, "volume_Å3_per_atom": 13.65, "magnetic_order": "antiferromagnetic", "kind_of_order_is_decided_in_this_method": true, "net_moment_μB_per_formula_unit": 0.0, "formation_energy_with_spin_orbit_eV_per_atom": -2.302, "band_gap_with_spin_orbit_eV": 0.81, "dimensions_of_bonding": 3, "is_polar": false, "nearest_neighbours_Å": {"Ir–O": 1.91, "Ca–O": 2.32, "Sr–O": 2.36}, "neighbours": {"Sr": "6 O (2 at 2.36, 2 at 2.50 and 2 at 2.52 Å) [SrO₆ octahedron, angles 78 to 102°]", "Ca": "7 O (6 at 2.32 to 2.56 and 1 at 3.00 Å) [1 more O at 3.33 Å]", "Ir": "6 O (2 at 1.91, 2 at 1.94 and 2 at 1.95 Å) [IrO₆ octahedron]", "O1": "1 Ir at 1.91 Å, 3 Ca (1 at 2.32, 1 at 2.56 and 1 at 3.00 Å) and 1 Sr at 2.36 Å", "O2": "1 Ir at 1.95 Å, 2 Ca at 2.38 and 2.52 Å and 1 Sr at 2.52 Å", "O3": "1 Ir at 1.94 Å, 2 Ca at 2.32 and 2.35 Å and 1 Sr at 2.50 Å"}, "shortest_distances_of_other_pairs_Å": {"Sr–Ca": 3.29, "Ca–Ir": 3.34, "Ca–Ca": 3.78}, "lowest_mixture_of_other_formulas": [{"formula": "Ca3IrO6", "space_group": "R-3", "share_of_atoms": 0.5, "formation_energy_eV_per_atom": -2.364, "structure_is_from": "OQMD"}, {"formula": "Sr2CaIrO6", "space_group": "P2_1/c", "share_of_atoms": 0.5, "formation_energy_eV_per_atom": -2.367, "structure_is_from": "the Materials Project"}], "energy_above_that_mixture_meV_per_atom": 72}, "notes_on_the_results": {"notes": ["Through its 6 O, Sr shares faces with 2 Ca, edges with 2 Ca, and corners with 4 Ca and 6 Ir. Through its 7 O, Ca shares a face with 1 Sr, edges with 1 Sr, 3 Ca and 3 Ir, and corners with 2 Sr, 4 Ca and 1 Ir. Through its 6 O, Ir shares edges with 6 Ca, and corners with 6 Sr and 2 Ca.", "Its band edges weren't searched for again with spin–orbit coupling, so its gap with that may be too wide.", "Without a U, the gap in r²SCAN of a compound with moments on an open d shell can be several times too narrow."]}, "run_times": {"relaxation_and_ground_state": ["The learned potential PET-MAD, first guess at the structure, which DFT may not use (20 atoms): 10 s on 4 vCPUs (AMD EPYC).", "r²SCAN single point, 2 runs (20 atoms): 13 s (72 k-points, light settings) and 21 s (36 k-points, spin-polarised) on 4 vCPUs (AMD EPYC).", "r²SCAN single point, 14 runs (spin-polarised): from 8 s (20 atoms, 72 k-points, light settings) to 29 s (20 atoms, 192 k-points) on 16 vCPUs (AMD EPYC), summing to 4.3 min.", "r²SCAN relaxation (20 atoms, 72 k-points, spin-polarised, 6 steps): 21 s on 16 vCPUs (AMD EPYC).", "r²SCAN single point with band energies, 3 runs (40 atoms, spin-polarised): from 23 s (12 k-points, bands at 12 k-points) to 59 s (72 k-points, bands at 54 k-points) on 16 vCPUs (AMD EPYC), summing to 2.0 min.", "r²SCAN+SOC single point with band energies (40 atoms, 12 k-points, bands at 12 k-points): 5.6 min on 16 vCPUs (AMD EPYC).", "Together these used 3.3 vCPU-hours."]}}